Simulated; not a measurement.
{"material": "amorphous Si₀.₆Al₀.₄O₁.₈ on Si", "family": "amorphous insulators on silicon, germanium and other cubic channels", "design": {"channel": "Si", "host": "Si", "guest": "Al", "share": 0.4, "nitrogen": 0}, "what": "one cell of amorphous Si₀.₆Al₀.₄O₁.₈", "formula": "Al16O72Si24", "method": "Quenched from the melt with the learned potential PET-MAD, which also gave the vibrations, and relaxed with its cell in r²SCAN (our DFT code). The gap with vibrations is from one snapshot, so its difference from the gap at rest is noisy. A gap is at Γ. It passes over one filled level for every 20 anions, and up to as many empty ones that are spread over fewer than ten atoms. The optical permittivity is from r²SCAN in VASP.", "check_against_measurements": {"summary": "This method failed its check, against internal photoemission from one group on 12 channels and photoemission from seven groups on silicon. Between channels, a change in the insulator's conduction edge over the channel's valence edge was 0.68 eV off (root mean square), where 0.5 was allowed and predicting no change gives 0.70. A change of insulator was 0.69 eV off for electrons, against 0.64, and 0.87 for holes, against 0.92. Without silica, both were about twice as far off as predicting no change. Against internal photoemission, the conduction edges of insulators other than silica lay 0.5 eV too low on silicon, on average, and 0.5 eV too high on germanium. Barriers for holes were 0.7 eV too high on average, and Al₂O₃'s and HfO₂'s on silicon 0.9 to 2.3 eV too high. Nine of the alloy channels weren't compared, SiGe among them. The channel's gap, which the barrier for electrons subtracts, is unchecked, as are the density, the permittivity and the bonds.", "properties": {}}, "caveats": ["By our own rule, a cell is partly crystallised if its cations' strongest Bragg peak is over half a perfect crystal's. Glassy ones have 0.15 to 0.4 of it, and some lie between.", "The hybrid's gaps of these glasses can miss those of real films by about 2 eV either way. Silica's is 9.9 eV against a measured 8.9 (Afanas'ev and Stesmans, 2000)."], "quench_ps": 13.8, "partly_crystallised": false, "density_g_cm3": 2.461, "optical_permittivity_zz": 2.32, "gap_ev": {"r2scan": 5.278, "hse06": 6.39, "dielectric_dependent_pbe0": 9.02, "dielectric_dependent_pbe0_with_vibrations": 8.722}, "cations": {"Al": {"anions_around": 4.312, "median_bond_angstrom": 1.797}, "Si": {"anions_around": 4.042, "median_bond_angstrom": 1.615}}, "largest_force_left_ev_angstrom": 0.023, "structure_from_learned_potential": {"lattice_angstrom": [[11.506, 0.0, 0.0], [0.0, 11.506, 0.0], [0.0, 0.0, 11.506]], "sites_fractional": [["O", 0.0064, 0.6009, 0.8446], ["O", 0.9837, 0.0856, 0.4961], ["O", 0.1062, 0.806, 0.8287], ["Si", 0.1293, 0.5725, 0.3711], ["Al", 0.1432, 0.9661, 0.793], ["O", 0.1833, 0.4505, 0.7968], ["O", 0.8516, 0.9043, 0.1787], ["Si", 0.3912, 0.7771, 0.1932], ["Al", 0.2608, 0.4212, 0.9347], ["O", 0.2172, 0.2728, 0.6456], ["Al", 0.8938, 0.3261, 0.6819], ["O", 0.461, 0.6667, 0.2468], ["O", 0.2417, 0.5387, 0.0232], ["Al", 0.4853, 0.1027, 0.6791], ["Al", 0.987, 0.1663, 0.371], ["Al", 0.6118, 0.3369, 0.0183], ["Si", 0.7171, 0.9465, 0.7132], ["O", 0.3496, 0.8602, 0.2971], ["Si", 0.7489, 0.6703, 0.6747], ["O", 0.6283, 0.7934, 0.9428], ["O", 0.652, 0.5854, 0.6165], ["O", 0.2196, 0.9226, 0.4653], ["Si", 0.2594, 0.9754, 0.588], ["Si", 0.164, 0.2574, 0.1194], ["O", 0.4292, 0.1427, 0.8272], ["O", 0.1413, 0.6223, 0.6627], ["O", 0.2364, 0.0314, 0.8861], ["Al", 0.9652, 0.3988, 0.2702], ["O", 0.4402, 0.9325, 0.9118], ["O", 0.4791, 0.8454, 0.1131], ["O", 0.8963, 0.8003, 0.9109], ["O", 0.7278, 0.0844, 0.2446], ["O", 0.8853, 0.2887, 0.355], ["O", 0.6327, 0.654, 0.4037], ["O", 0.7179, 0.4527, 0.0047], ["Si", 0.8338, 0.0403, 0.1663], ["Si", 0.022, 0.7256, 0.9113], ["O", 0.3786, 0.1132, 0.0487], ["O", 0.8331, 0.0785, 0.0279], ["O", 0.2897, 0.2684, 0.1991], ["O", 0.282, 0.7401, 0.1156], ["Al", 0.7167, 0.4604, 0.847], ["O", 0.1397, 0.9375, 0.2461], ["O", 0.0574, 0.6754, 0.4377], ["O", 0.1268, 0.2219, 0.4199], ["O", 0.6139, 0.0043, 0.0368], ["Si", 0.3675, 0.0526, 0.9219], ["Si", 0.2538, 0.9548, 0.3321], ["O", 0.3008, 0.0844, 0.3328], ["O", 0.1457, 0.602, 0.2321], ["Si", 0.2776, 0.3767, 0.7087], ["O", 0.5024, 0.1776, 0.2327], ["O", 0.8699, 0.4757, 0.1874], ["O", 0.5917, 0.0013, 0.7011], ["O", 0.4923, 0.4969, 0.4673], ["Al", 0.7587, 0.7226, 0.9329], ["Al", 0.6961, 0.0875, 0.9468], ["O", 0.3385, 0.4644, 0.621], ["Al", 0.1063, 0.1917, 0.5795], ["O", 0.6617, 0.2461, 0.3788], ["O", 0.6689, 0.7745, 0.2308], ["Si", 0.0731, 0.0123, 0.148], ["O", 0.8096, 0.9946, 0.6242], ["O", 0.3636, 0.3535, 0.8251], ["O", 0.7655, 0.9895, 0.846], ["O", 0.8689, 0.797, 0.4098], ["O", 0.9923, 0.0019, 0.7936], ["O", 0.5701, 0.4059, 0.8594], ["O", 0.8102, 0.3605, 0.7987], ["O", 0.4617, 0.328, 0.0569], ["Si", 0.186, 0.6395, 0.1027], ["Si", 0.5082, 0.2804, 0.8172], ["Si", 0.6417, 0.1992, 0.248], ["Si", 0.6235, 0.5407, 0.4846], ["O", 0.6824, 0.2766, 0.1403], ["O", 0.9622, 0.085, 0.2281], ["Al", 0.9119, 0.9657, 0.9214], ["Si", 0.7659, 0.318, 0.4403], ["O", 0.9852, 0.203, 0.6773], ["Al", 0.2687, 0.2285, 0.3575], ["O", 0.3448, 0.3337, 0.4268], ["Al", 0.1323, 0.7683, 0.676], ["O", 0.0223, 0.9556, 0.033], ["O", 0.8034, 0.6501, 0.0557], ["O", 0.0182, 0.8293, 0.5961], ["Al", 0.9459, 0.0516, 0.6432], ["Si", 0.5444, 0.8895, 0.9995], ["O", 0.7507, 0.6137, 0.8115], ["Si", 0.0709, 0.5298, 0.7387], ["O", 0.5288, 0.2505, 0.6818], ["O", 0.0745, 0.6991, 0.0374], ["O", 0.26, 0.5497, 0.424], ["O", 0.7151, 0.8033, 0.7055], ["O", 0.6501, 0.5478, 0.1967], ["O", 0.8658, 0.6641, 0.5957], ["O", 0.1513, 0.1197, 0.1123], ["Si", 0.9522, 0.7414, 0.5074], ["O", 0.0611, 0.31, 0.1937], ["O", 0.0464, 0.462, 0.3774], ["O", 0.8019, 0.2869, 0.5674], ["Si", 0.766, 0.5308, 0.1159], ["Si", 0.3565, 0.4609, 0.4799], ["Al", 0.799, 0.8156, 0.2831], ["O", 0.2449, 0.8719, 0.6851], ["O", 0.1918, 0.3056, 0.9948], ["O", 0.3775, 0.046, 0.5919], ["Si", 0.4134, 0.2198, 0.1321], ["O", 0.1526, 0.0533, 0.6446], ["O", 0.6178, 0.2148, 0.9127], ["O", 0.9934, 0.4421, 0.6682], ["O", 0.7231, 0.4526, 0.4377], ["Si", 0.6, 0.6596, 0.2669]]}, "structure_after_r2scan": {"lattice_angstrom": [[11.402, 0.304, -0.158], [0.304, 11.81, -0.286], [-0.158, -0.286, 11.328]], "sites_fractional": [["O", 0.0098, 0.6062, 0.8449], ["O", 0.9727, 0.0983, 0.4951], ["O", 0.1091, 0.8041, 0.8363], ["Si", 0.1433, 0.5658, 0.3672], ["Al", 0.1381, 0.9597, 0.7956], ["O", 0.1914, 0.4451, 0.8073], ["O", 0.8385, 0.912, 0.1871], ["Si", 0.3933, 0.7826, 0.1822], ["Al", 0.2828, 0.407, 0.954], ["O", 0.2176, 0.2628, 0.6482], ["Al", 0.9004, 0.3355, 0.6905], ["O", 0.4643, 0.6701, 0.2258], ["O", 0.2521, 0.5326, 0.0327], ["Al", 0.4803, 0.0908, 0.6684], ["Al", 0.9836, 0.1708, 0.3696], ["Al", 0.6, 0.3523, 0.0134], ["Si", 0.7208, 0.9423, 0.702], ["O", 0.3558, 0.8584, 0.2977], ["Si", 0.7524, 0.6685, 0.6785], ["O", 0.6326, 0.7986, 0.946], ["O", 0.6505, 0.5882, 0.6246], ["O", 0.2103, 0.9203, 0.4576], ["Si", 0.2471, 0.9659, 0.5877], ["Si", 0.1579, 0.247, 0.1091], ["O", 0.4325, 0.1319, 0.8172], ["O", 0.1523, 0.6129, 0.6731], ["O", 0.2348, 0.0353, 0.8788], ["Al", 0.9685, 0.394, 0.2609], ["O", 0.4411, 0.9341, 0.9045], ["O", 0.475, 0.8565, 0.1098], ["O", 0.8952, 0.8007, 0.9144], ["O", 0.73, 0.1097, 0.2423], ["O", 0.8891, 0.3008, 0.354], ["O", 0.5998, 0.6583, 0.4184], ["O", 0.698, 0.4714, 0.0068], ["Si", 0.8308, 0.0441, 0.1681], ["Si", 0.0259, 0.7283, 0.9154], ["O", 0.3824, 0.125, 0.0382], ["O", 0.8274, 0.0752, 0.0279], ["O", 0.28, 0.2622, 0.2], ["O", 0.2835, 0.7443, 0.1018], ["Al", 0.7098, 0.4692, 0.8476], ["O", 0.1462, 0.941, 0.2375], ["O", 0.057, 0.652, 0.4447], ["O", 0.1248, 0.216, 0.4218], ["O", 0.6099, 0.0089, 0.0388], ["Si", 0.3681, 0.0555, 0.9114], ["Si", 0.2573, 0.9549, 0.3311], ["O", 0.3041, 0.0796, 0.3362], ["O", 0.1662, 0.6189, 0.2403], ["Si", 0.2773, 0.3656, 0.7136], ["O", 0.5018, 0.1978, 0.228], ["O", 0.8757, 0.4733, 0.1761], ["O", 0.5913, 0.9892, 0.6754], ["O", 0.4987, 0.4793, 0.4802], ["Al", 0.764, 0.7246, 0.9402], ["Al", 0.6868, 0.0856, 0.948], ["O", 0.3403, 0.4456, 0.6288], ["Al", 0.1018, 0.1881, 0.5832], ["O", 0.6623, 0.2729, 0.3784], ["O", 0.6607, 0.7825, 0.2545], ["Si", 0.0754, 0.0141, 0.1418], ["O", 0.816, 0.9904, 0.6214], ["O", 0.37, 0.3372, 0.8274], ["O", 0.7573, 0.9892, 0.8413], ["O", 0.8706, 0.782, 0.4083], ["O", 0.9868, 0.001, 0.7953], ["O", 0.5706, 0.3986, 0.8511], ["O", 0.8165, 0.3745, 0.8083], ["O", 0.4394, 0.342, 0.0521], ["Si", 0.1955, 0.6415, 0.1052], ["Si", 0.5113, 0.2713, 0.8092], ["Si", 0.6405, 0.2227, 0.2456], ["Si", 0.6181, 0.5446, 0.4893], ["O", 0.6708, 0.2982, 0.1388], ["O", 0.9631, 0.0845, 0.2257], ["Al", 0.9056, 0.9634, 0.918], ["Si", 0.7711, 0.3379, 0.4399], ["O", 0.984, 0.2058, 0.6875], ["Al", 0.2667, 0.222, 0.3599], ["O", 0.3483, 0.3237, 0.4266], ["Al", 0.136, 0.7564, 0.6822], ["O", 0.0179, 0.9498, 0.031], ["O", 0.8034, 0.6559, 0.0671], ["O", 0.0165, 0.8116, 0.6017], ["Al", 0.9451, 0.0594, 0.6447], ["Si", 0.5438, 0.8955, 0.9997], ["O", 0.7527, 0.6174, 0.8166], ["Si", 0.081, 0.5268, 0.7454], ["O", 0.5287, 0.2321, 0.6729], ["O", 0.0758, 0.6973, 0.0434], ["O", 0.2717, 0.5421, 0.4316], ["O", 0.7243, 0.8028, 0.702], ["O", 0.6641, 0.5594, 0.2146], ["O", 0.8662, 0.6528, 0.5949], ["O", 0.1519, 0.1117, 0.0983], ["Si", 0.9512, 0.7252, 0.5103], ["O", 0.0448, 0.291, 0.1773], ["O", 0.0758, 0.4518, 0.3484], ["O", 0.8062, 0.3084, 0.5694], ["Si", 0.7664, 0.5392, 0.119], ["Si", 0.3628, 0.4467, 0.4873], ["Al", 0.7985, 0.8185, 0.2842], ["O", 0.236, 0.8668, 0.6836], ["O", 0.194, 0.3022, 0.9929], ["O", 0.3638, 0.0323, 0.5925], ["Si", 0.4064, 0.2313, 0.1269], ["O", 0.1377, 0.0469, 0.6433], ["O", 0.61, 0.2157, 0.9159], ["O", 0.0025, 0.4402, 0.6723], ["O", 0.7308, 0.4714, 0.4357], ["Si", 0.5972, 0.6689, 0.2773]]}, "run_times": ["r²SCAN and HSE06 on the channel's crystal in our DFT code (8 atoms): 26 s on 16 vCPUs (Intel Xeon).", "melt, quench and vibrations of the glass with PET-MAD, 6 runs (112 atoms): 2,626 to 3,510 s each on 4 vCPUs (AMD EPYC).", "r²SCAN relaxation of the glass in our DFT code, 6 runs (112 atoms): 91 to 248 s each on 16 vCPUs (AMD EPYC, Intel Xeon).", "levels of the glass in our DFT code, once with HSE06 and twice with dielectric-dependent PBE0, 6 runs (112 atoms): 170 to 353 s each on 16 vCPUs (AMD EPYC, Intel Xeon).", "melt and quench of the insulator on the channel with PET-MAD, 10 runs (230 atoms): 615 to 1,638 s each on 16 vCPUs (AMD EPYC, Intel Xeon).", "r²SCAN relaxation of the stack in our DFT code, 10 runs (230 atoms): 95 to 227 s each on 16 vCPUs (AMD EPYC, Intel Xeon)."]}